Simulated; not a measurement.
{"material": "amorphous LaAlO₃", "defect": "electrons trapped by the film itself, singly and as a closed-shell pair", "method": "These results are calculated by density functional theory, in the hybrid HSE06 unless a key names another functional. The film is modelled by 6 periodic cells, with no surface, which were chosen from 8 for a low energy and a wide gap. First the learned potential PET-MAD-S 1.6 quenched them from the melt at about 60 K/ps, with springs to keep hot anions from pairing. r²SCAN then aged each by keeping whichever of over 100 local disturbances lowered it, and r²SCAN+rVV10 relaxed it to zero stress. Plain r²SCAN then relaxed its atoms once more. Each site is one cell, with the deepest trap that was found in it at each charge. A pair can lie elsewhere than a single carrier, or switch several bonds, so U needn't be one trap's. Our plane-wave PAW DFT code relaxed each charge at fixed volume and spin, first in r²SCAN (500 eV) from distorted starts and from the neighbouring charges' structures, and then in HSE06 (450 eV) from the best of those, at the k-point (¼, ¼, ¼), with Γ too for the band edges. Spin–orbit coupling and zero-point motion are left out. Charged cells have Kumagai and Oba's correction, and vertical levels that of Gake et al., both in our own code, with the film's dielectric constants from perturbation theory in r²SCAN, at Γ in one to three of its cells.", "known_error": "In our tests, mostly on vacancies, H and main-group guests in oxides and nitrides, a site's thermodynamic level in HSE06 moved by 0.05 eV in VASP at the same structures (root mean square), by 0.2 in a cell four times as large, and by 0.2 with 60% more starts, which moved a mean of six sites by 0.1. Most hardly moved, and a few by 1 eV or more. Those starts moved HSE06's vertical levels by 0.4 eV, and formation energies in both HSE06 and r²SCAN by 0.2, apart from two sites in Si₃N₄. Where we compared them, HSE06's gaps of such cells lay from about 1.5 eV under measured ones (SiO₂ and AlN) to about 1 over (Nb₂O₅), so whether a level near an edge is in a real film's gap isn't settled.", "check_against_measurements": "In HSE06, eleven vertical levels in amorphous oxides were 0.9 eV from measured absorption, photoemission and detrapping energies (root mean square), which misses our bar of 0.6, though an absorption also has the attraction that these leave out. The error in a change was 1.2 eV, against 2.1 for predicting none. HSE06's thermodynamic levels in two silicate glasses failed against redox potentials in melts: under 80% of pairs were in order, and changes were worse than predicting none. A melt compensates each charge and these cells don't, and the errors follow the defect's charge, by about 1 eV for each unit.", "definitions": "A level is the Fermi level at which two relaxed charges are equal in energy, whatever barrier lies between them. A vertical level keeps the atoms of its first charge, and has no attraction between electron and hole. Each method's edges are its own highest filled and lowest empty levels of the same cell with nothing added. They can be tail states, and they and the film's own traps can lie on the miscoordinated atoms that a fast quench leaves. U is the level at which a charge gains an electron less that at which it loses one. A carrier counts as spread if under about half of it lies in a sphere of 15 atoms' volume. So small a cell can't hold a shallow, hydrogen-like state. A state with no unpaired electron is spin-restricted. Each method has its own state of each charge, which is the lowest that it found, except that one with a spread carrier has to be 0.7 eV lower to count. Charges that weren't tried can be lower, as the film itself can trap further carriers. A bond is any contact within 0.45 Å of the covalent radii's sum that no third atom bridges at over 80°. An atom's spin or share is that in its Voronoi cell.", "charges_tried": ["0", "−1", "−2"], "site": "4 of 6", "the_host_cells_atoms_by_number_of_bonds_in_r2scan": {"Al": {"4": 18, "5": 3}, "La": {"5": 1, "6": 6, "7": 10, "8": 4}, "O": {"3": 24, "4": 37, "5": 2}}, "structure_before_relaxing_made_from_the_r2scan_host": {"lattice_angstrom": [[11.902, 0.351, 0.035], [0.346, 11.219, -0.423], [0.026, -0.409, 11.36]], "positions_angstrom": {"Al1": [9.3, 8.89, 8.03], "Al2": [11.75, 7.16, 7.25], "Al3": [11.86, 4.49, 6.2], "Al4": [4.35, 1.67, 6.8], "Al5": [8.43, 8.56, 0.82], "Al6": [2.98, 4.96, 9.39], "Al7": [7.0, 9.37, 9.69], "Al8": [3.85, 4.18, 2.3], "Al9": [6.9, 2.57, 5.66], "Al10": [3.5, 7.81, 3.26], "Al11": [11.81, 8.93, 9.89], "Al12": [4.44, 10.61, 8.64], "Al13": [4.52, 2.49, 10.44], "Al14": [7.47, 3.2, 0.11], "Al15": [6.92, 3.77, 2.6], "Al16": [9.24, 3.97, 4.76], "Al17": [11.14, 1.96, 3.05], "Al18": [2.06, 10.48, 10.51], "Al19": [3.44, 1.39, 0.8], "Al20": [4.9, 1.44, 3.65], "Al21": [9.99, 2.93, 9.36], "La22": [5.13, 9.78, 1.43], "La23": [1.77, 1.89, 4.65], "La24": [2.36, 7.33, 0.39], "La25": [8.06, 5.72, 7.54], "La26": [3.8, 4.68, 5.91], "La27": [9.76, 8.42, 4.97], "La28": [6.03, 10.13, 5.41], "La29": [9.62, 0.05, 11.1], "La30": [11.67, 9.86, 2.2], "La31": [1.97, 9.15, 6.77], "La32": [8.18, 0.57, 3.15], "La33": [9.5, 5.98, 2.02], "La34": [11.05, 5.88, 10.09], "La35": [6.25, 5.96, 11.46], "La36": [5.01, 7.25, 8.21], "La37": [10.38, 0.74, 6.16], "La38": [7.34, 1.38, 8.5], "La39": [1.22, 1.65, 8.37], "La40": [0.93, 6.02, 3.69], "La41": [6.2, 6.78, 4.0], "La42": [1.05, 3.59, 0.58], "O43": [6.67, 6.02, 9.24], "O44": [5.27, 9.36, 9.53], "O45": [6.36, 11.12, 3.05], "O46": [8.87, 2.27, 10.58], "O47": [7.46, 8.31, 5.11], "O48": [4.96, 0.54, 7.99], "O49": [7.23, 2.28, 1.58], "O50": [0.37, 2.91, 2.79], "O51": [3.19, 5.73, 7.82], "O52": [6.2, 2.88, 10.28], "O53": [7.64, 4.69, 0.99], "O54": [12.26, 10.57, 10.26], "O55": [4.11, 6.01, 10.33], "O56": [9.74, 10.0, 6.77], "O57": [2.66, 10.66, 8.82], "O58": [8.08, 4.72, 3.63], "O59": [3.86, 3.14, 0.79], "O60": [9.28, 10.05, 1.13], "O61": [11.23, 5.34, 0.81], "O62": [9.39, 4.5, 8.97], "O63": [1.52, 5.15, 10.35], "O64": [2.8, 2.41, 6.84], "O65": [12.05, 8.43, -0.02], "O66": [2.43, 5.17, 1.93], "O67": [9.97, 7.36, 7.38], "O68": [11.64, 3.03, 9.91], "O69": [3.3, 3.22, 9.47], "O70": [9.7, 1.56, 8.29], "O71": [3.51, 6.43, 4.32], "O72": [8.2, 3.64, 6.13], "O73": [6.38, 2.58, 3.97], "O74": [10.9, 7.7, 3.02], "O75": [7.8, 10.93, 9.62], "O76": [3.91, 0.74, 2.31], "O77": [11.94, 5.48, 7.62], "O78": [9.17, 7.18, 0.04], "O79": [2.93, 9.75, 0.13], "O80": [1.45, 4.36, 5.23], "O81": [5.48, 4.82, 2.44], "O82": [4.25, 0.88, 5.23], "O83": [11.83, 2.78, 6.47], "O84": [4.68, 8.94, 3.89], "O85": [0.63, 7.84, 8.44], "O86": [10.08, 10.42, 3.91], "O87": [5.85, 6.05, 6.28], "O88": [10.1, 9.11, 9.56], "O89": [4.31, 0.71, 10.6], "O90": [1.86, 8.15, 2.77], "O91": [4.45, 7.54, 1.73], "O92": [7.6, 8.51, 8.27], "O93": [3.75, 3.02, 3.64], "O94": [6.97, 8.97, -0.08], "O95": [0.71, -0.14, 6.87], "O96": [4.27, 9.36, 7.08], "O97": [5.56, 2.94, 6.74], "O98": [7.63, 7.64, 2.16], "O99": [1.78, 1.26, 0.33], "O100": [10.35, 1.06, 1.81], "O101": [12.06, 0.73, 3.94], "O102": [12.3, 7.82, 5.73], "O103": [7.41, 0.93, 6.06], "O104": [10.54, 5.09, 5.1], "O105": [9.74, 2.4, 4.11]}}, "gap_in_hse06_ev": 5.37, "gap_in_r2scan_ev": 4.31, "levels": [{"charges": "0/−1", "above_valence_edge_in_hse06_ev": 4.96, "below_conduction_edge_in_hse06_ev": 0.42, "above_valence_edge_in_r2scan_ev": 4.17}, {"charges": "−1/−2", "above_valence_edge_in_hse06_ev": 4.73, "below_conduction_edge_in_hse06_ev": 0.64, "above_valence_edge_in_r2scan_ev": 3.95}, {"charges": "0/−2", "above_valence_edge_in_hse06_ev": 4.84, "below_conduction_edge_in_hse06_ev": 0.53, "above_valence_edge_in_r2scan_ev": 4.06}], "vertical_levels": [{"from_charge": "−1", "to_charge": "0", "above_valence_edge_in_hse06_ev": 3.84, "below_conduction_edge_in_hse06_ev": 1.53}, {"from_charge": "−2", "to_charge": "−1", "above_valence_edge_in_hse06_ev": 3.47, "below_conduction_edge_in_hse06_ev": 1.91}], "u_by_charge_in_hse06_ev": {"−1": -0.23}, "states_in_hse06": [{"charge": "0", "unpaired_electrons": 0, "lowest_of_the_charges_tried_at_fermi_levels": "below 4.84 eV", "unpaired_electrons_tried_in_either_method": [0], "starts": {"HSE06": 1, "r²SCAN": 3}, "largest_force_ev_per_angstrom": 0.039}, {"charge": "−1", "unpaired_electrons": 1, "carriers": "bound", "correction_included_in_hse06_ev": 0.12, "atoms_with_most_spin": [{"atom": "La41", "spin": 0.22, "bonds": "O at 2.27, O at 2.39, O at 2.45, O at 2.72, O at 2.82, O at 2.89, O at 2.92, O at 3.18 Å"}, {"atom": "La27", "spin": 0.2, "bonds": "O at 2.29, O at 2.33, O at 2.40, O at 2.44, O at 2.62, O at 2.83 Å"}, {"atom": "La25", "spin": 0.12, "bonds": "O at 2.24, O at 2.32, O at 2.49, O at 2.54, O at 2.57, O at 2.90 Å"}], "other_minima": [{"uncorrected_energy_over_this_in_hse06_ev": 0.25, "unpaired_electrons": 1}, {"uncorrected_energy_over_this_in_hse06_ev": 0.39, "unpaired_electrons": 1}, {"uncorrected_energy_over_this_in_hse06_ev": 0.53, "unpaired_electrons": 1}], "unpaired_electrons_tried_in_either_method": [1], "starts": {"HSE06": 6, "r²SCAN": 12}, "largest_force_ev_per_angstrom": 0.027, "relaxed_positions_of_atoms_that_moved_over_0.15_angstrom": {"La28": [5.89, 10.19, 5.36], "La41": [6.37, 6.79, 4.08], "O47": [7.4, 8.61, 4.95], "O58": [8.17, 4.56, 3.49], "O70": [9.67, 1.66, 8.17]}}, {"charge": "−2", "unpaired_electrons": 0, "carriers": "bound", "lowest_of_the_charges_tried_at_fermi_levels": "above 4.84 eV", "correction_included_in_hse06_ev": 0.43, "shortest_new_or_shortened_unbridged_contacts_between_the_films_cations": ["Al10–La31 at 3.13 Å"], "trapped_pairs": [{"what": "a pair of electrons", "mainly_on": [{"atom": "Al10", "share": 0.45, "bonds": "O at 1.82, O at 1.84, O at 1.88, La at 3.13 Å"}, {"atom": "La31", "share": 0.17, "bonds": "O at 2.17, O at 2.42, O at 2.57, O at 2.63, O at 2.64, Al at 3.13 Å"}]}], "unpaired_electrons_tried_in_either_method": [0], "starts": {"HSE06": 1, "r²SCAN": 17}, "largest_force_ev_per_angstrom": 0.013, "relaxed_positions_of_atoms_that_moved_over_0.15_angstrom": {"Al10": [3.03, 8.46, 4.09], "La24": [2.53, 7.31, 0.52], "La31": [1.87, 9.17, 6.91], "La40": [1.0, 6.16, 3.76], "La41": [5.92, 6.95, 3.76], "O47": [7.34, 8.38, 5.01], "O71": [3.4, 6.64, 4.43], "O84": [4.73, 8.97, 3.68], "O85": [0.51, 7.68, 8.51], "O91": [4.8, 7.53, 1.36], "O95": [0.55, -0.12, 7.07]}}]}